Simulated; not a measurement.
{"formula": "KTaVO5", "space_group": "C2/c", "property": "effective masses", "method": {"name": "r²SCAN+U without spin–orbit coupling or phonons, as the bare bands' conductivity masses, averaged over each edge's carriers at 300 K", "program": "The DFT code and BoltzTraP2 26.3.1"}, "notes": ["A carrier's mass is the harmonic mean over directions.", "The distance to the next band is the least at one k-point, among the states within 0.1 eV of the edge.", "The moments are held in their order, which a real crystal may have lost at 300 K. Another order, even of nearly the same energy, can halve or double a heavy mass.", "Values are capped at 50 mₑ. A heavier mass is only rough, and the interpolation's noise can make it far too light.", "These masses can depend strongly on the U, and with the same U two codes differed by a quarter in one of our tests. Real carriers in such a crystal may hop as small polarons, which are left out.", "The remaining notes are on the crystal's structure and ground state.", "r²SCAN+U can choose the wrong magnetic order, or give one to a crystal that really has none.", "A U can give moments to a compound with one d electron that really has none, as it does the metal SrVO₃, and VO₂, whose ions really pair."], "caution": "Some of these results are doubtful; see the notes after them.", "values": {"electron_mass_mₑ": 3.8, "electron_masses_by_direction_mₑ": {"at 2° from [10−1]": 3.3, "at 6° from [101]": 4.0, "along b": 4.1}, "electron_density_of_states_mass_mₑ": 3.8, "effective_density_of_conduction_states_at_300_K_per_cm3": 1.8e+20, "distance_to_the_next_conduction_band_of_its_spin_eV": 0.0, "hole_mass_mₑ": 7.0, "hole_masses_by_direction_mₑ": {"at 13° from the normal to the bc plane": 3.1, "at 13° from c": 11, "along b": "over 50"}, "hole_density_of_states_mass_mₑ": 11, "effective_density_of_valence_states_at_300_K_per_cm3": 9.1e+20, "distance_to_the_next_valence_band_of_its_spin_eV": 0.0}, "structure": {"cell": {"a": 6.99, "b": 9.425, "c": 7.494, "beta": 114.16}, "sites": [["K", "4e", 0, 0.3277, 0.25], ["Ta", "4a", 0, 0, 0], ["V", "4e", 0, 0.6841, 0.25], ["O", "4e", 0, 0.0561, 0.25], ["O", "8f", 0.0804, 0.1962, 0.6071], ["O", "8f", 0.2, 0.4343, 0.904]], "relaxed_in": "r²SCAN+U (U = 1 eV on V)", "starting_structure": "a calculated one from the Alexandria database"}, "ground_state": {"method": "r²SCAN+U", "program": "dft", "energy_above_hull_meV_per_atom": 67, "magnetic_order": "antiferromagnetic"}, "notes_on_the_results": {"notes": ["Holes: 3.07 mₑ at 13° from the normal to the bc plane, 10.7 at 13° from c and 120 along b, with a harmonic mean of 7.03. Their density-of-states mass, with all bands and valleys, is 10.9 mₑ. At the edge's own wavevector, the next band of its spin lies 0.02 eV lower. Among the states within 0.1 eV of the edge, that vertical distance falls to zero.", "The gap of these bands, 0.87 eV, is well under HSE06's, 2.26, but HSE06 can overstate the gaps of such compounds, so either may be the nearer.", "The magnetic cell is twice as large as the crystal's primitive cell. That folds the bands, so the next band can be the same one, brought from another wavevector."], "on_the_method": {"known_error": "We have no test on magnets or on bands as narrow as its electrons' and holes', whose masses depend strongly on the functional and the U, and whose real carriers often hop as small polarons."}}, "run_times": {"this_property": ["r²SCAN+U single point with band energies, 6 runs (32 atoms, 90 k-points, spin-polarised): from 46 s (bands at 50 k-points) to 3.7 min (bands at 320 k-points) on 16 vCPUs (Intel Xeon), summing to 12 min.", "BoltzTraP2, band interpolation and Boltzmann transport (32 atoms, 12 bands, 333 irreducible k-points): 8 s on 4 vCPUs (Intel Xeon).", "Together these used 3.2 vCPU-hours."]}}